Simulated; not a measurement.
{"series": "Core levels after adsorption of CHx on Ru(0001), with a full layer of H in fcc hollows", "what_changes": "the number of H", "about": "These values are gathered from the members' own records, and the series may have further members that aren't given here. A pair of members is compared in the methods that have both. The methods disagree on it if two put it in opposite orders, each by more than any stated margin, and it's otherwise too close to tell if one is within that margin. Signs are counted likewise. A percentage is null where the mean size is within the margin. Agreement between methods doesn't show that they're right.", "quantities": [{"quantity": "C 1s binding energy from the Fermi level, in eV", "methods_and_checks": ["Plane-wave PAW DFT in VASP 6.6.1, as the difference of total energies with and without a core hole, corrected on a surface for the hole's periodic images. Each functional takes the same structure, which r²SCAN+rVV10 in our DFT code relaxed, mostly from a learned potential's proposal. Each element's binding energies are tied to one measured line, so the functionals' agreement on their size shows little, and it's their changes between members that test them. The runs have a frozen core, and on our test molecules r²SCAN's 2p shifts of Al, Si, P and S were on average 6 to 7% larger than all-electron PySCF's, by up to 0.6 eV, and some metals' were off by as large a share or more. A small shift whose initial- and final-state parts nearly cancel can be off by a larger one. A member with unlike atoms of an element gives the sort that its note names. Unless the quantity names an element, that atom can be of another element from one member to the next, as the one that binds comes first. Outside metals each face has its own zero, its vacuum level, so a change of binding energy between faces includes that of their potentials, and spectra wouldn't show it as it stands. Members can differ in their site and coverage, and their own records have the known errors."], "members": [{"member": "CH2", "note": "1s of C in CH2, bonded to 2 H, and to 3 Ru of the surface", "r²SCAN": 283.25, "RPBE": 283.36, "PBEsol": 283.5}, {"member": "CH3", "note": "1s of C in CH3, bonded to 3 H, and to Ru of the surface", "r²SCAN": 282.68, "RPBE": 282.8, "PBEsol": 282.85}], "agreement": {"margin": 0.1, "all methods": {"on_each_member's_sign": {"agree": 2, "disagree": 0}, "on_each_pair's_order": {"agree": 1, "disagree": 0}}, "RPBE against r²SCAN": {"on_each_member's_sign": {"agree": 2, "disagree": 0}, "on_each_pair's_order": {"agree": 1, "disagree": 0}, "mean_difference": 0.115, "mean_absolute_difference_as_percent_of_the_mean_size": 0.0, "mean_absolute_difference_in_changes_between_members_as_percent_of_their_mean_size": 1.8}, "PBEsol against r²SCAN": {"on_each_member's_sign": {"agree": 2, "disagree": 0}, "on_each_pair's_order": {"agree": 1, "disagree": 0}, "mean_difference": 0.21, "mean_absolute_difference_as_percent_of_the_mean_size": 0.1, "mean_absolute_difference_in_changes_between_members_as_percent_of_their_mean_size": 14.0}}}, {"quantity": "shift from the substrate's own line, of a surface atom that the species has changed, in eV", "methods_and_checks": ["Plane-wave PAW DFT in VASP 6.6.1, as the difference of total energies with and without a core hole, corrected on a surface for the hole's periodic images. Each functional takes the same structure, which r²SCAN+rVV10 in our DFT code relaxed, mostly from a learned potential's proposal. Each element's binding energies are tied to one measured line, so the functionals' agreement on their size shows little, and it's their changes between members that test them. The runs have a frozen core, and on our test molecules r²SCAN's 2p shifts of Al, Si, P and S were on average 6 to 7% larger than all-electron PySCF's, by up to 0.6 eV, and some metals' were off by as large a share or more. A small shift whose initial- and final-state parts nearly cancel can be off by a larger one. A member with unlike atoms of an element gives the sort that its note names. Unless the quantity names an element, that atom can be of another element from one member to the next, as the one that binds comes first. Outside metals each face has its own zero, its vacuum level, so a change of binding energy between faces includes that of their potentials, and spectra wouldn't show it as it stands. Members can differ in their site and coverage, and their own records have the known errors."], "members": [{"member": "CH2", "note": "3d5/2 of surface Ru bonded to 3 H and 9 Ru, and to C of the species", "r²SCAN": -0.08, "RPBE": -0.07, "PBEsol": -0.1}, {"member": "CH3", "note": "3d5/2 of surface Ru bonded to 3 H and 9 Ru, and to C of the species", "r²SCAN": -0.1, "RPBE": -0.09, "PBEsol": -0.12}], "agreement": {"margin": 0.1, "all methods": {"on_each_member's_sign": {"agree": 0, "disagree": 0, "too_close_to_tell": 2}, "on_each_pair's_order": {"agree": 0, "disagree": 0, "too_close_to_tell": 1}}, "RPBE against r²SCAN": {"on_each_member's_sign": {"agree": 0, "disagree": 0, "too_close_to_tell": 2}, "on_each_pair's_order": {"agree": 0, "disagree": 0, "too_close_to_tell": 1}, "mean_difference": 0.01, "mean_absolute_difference_as_percent_of_the_mean_size": null, "mean_absolute_difference_in_changes_between_members_as_percent_of_their_mean_size": null}, "PBEsol against r²SCAN": {"on_each_member's_sign": {"agree": 0, "disagree": 0, "too_close_to_tell": 2}, "on_each_pair's_order": {"agree": 0, "disagree": 0, "too_close_to_tell": 1}, "mean_difference": -0.02, "mean_absolute_difference_as_percent_of_the_mean_size": null, "mean_absolute_difference_in_changes_between_members_as_percent_of_their_mean_size": null}}}]}